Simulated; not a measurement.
{"material": "NbPd3", "space_group": "Pmmn (59)", "method": "Plane-wave PAW DFT in our DFT code, on a perfect, fully ordered crystal, which may really be disordered, or stable only at another pressure or temperature. The main method, r²SCAN, relaxed it at 0 K within its space group, and searched its primitive cell for a lower electronic or magnetic state. Its Fermi surface is in r²SCAN, PBEsol, LAK (the meta-GGA of Lebeda, Aschebrock and Kümmel), HSE06 and r²SCAN with spin–orbit coupling, all from that structure and any moments, with no further search. Spin–orbit coupling is left out unless it's named. The interpolated bands were cut into sheets at a row of energies, for a thermal mean at 295 K, and Chambers's formula was summed over the electrons' semiclassical orbits on them, without magnetic breakdown. Except in any section on phonons, the scattering isn't calculated. Every state is assumed to have either the same mean free path λ or the same relaxation time, whose size then cancels from the weak-field Hall coefficient. In r²SCAN with spin–orbit coupling the sheets are the program's coarser ones, since the run with the usual ones failed. The Hall tensors for assumed scattering in r²SCAN with spin–orbit coupling, at 295 K, and any bands' parts of them, come instead from further runs, in which our own code summed the weak-field limit of Chambers's formula over the sheets' triangles, with no orbits. Those sheets were cut at the usual accuracy, though in r²SCAN with spin–orbit coupling without the program's optional refinement.", "definitions": "The Hall tensor R is that of E = (R B) × J, and is negative for electrons. Its mean is a third of its trace. The Hall density is 1/|eR|, from that mean, and counts the carriers only for a single round pocket. ρλ is the resistivity times an equal path, and its mean is that of the mean conductivity. The Hall mobility is the size of the mean R over the mean resistivity, so in an anisotropic metal it mixes directions. It's left out where the anisotropy is extreme, or puts it above the mobility for every choice of axes. The ballistic conductance is per area of the named plane. x lies along a, y in the plane of a and b, and z at right angles to both.", "tests": "Our tests, as shares of a Hall tensor's largest component (or of 0.5e-10 m³/C, if that is more), for assumed scattering: in the main method, finer meshes and sheets moved about 4,000 metals' tensors at 0 K by a median 0.3%, about one in 100 by over 10%, and the worst by 56%. Our own sum over the triangles stands in for the orbits where the usual sheets failed, where ρλ differs over tenfold between directions, or where the tensors at 0 and 295 K lie very far apart. In PBEsol, VASP with BoltzTraP2 repeated 131 cells of up to 8 atoms within a median 2.5% for equal paths and 5% for equal times, though a tenth were over about 20% off, and the worst 73%. The finer settings moved the mean transverse magnetoresistance at 100 T nm by a median 0.3% of itself and up to 20%, where it's over 0.001%. HSE06's k-mesh is twice as coarse as the others', and neither it nor the phonons' meshes were tested.", "lab_check": "Our Hall coefficients missed their lab check, which was fixed beforehand for equal paths. In 15 nonmagnetic compounds at room temperature, two of them silicides and none an aluminide, the main method's differed from the measured ones by a median 59%, with one sign wrong, and 5 of 14 elements' signs were wrong too. For equal times the compounds' differed by 57%, with no sign wrong. With the phonons' own scattering they differed by 39%, with no sign wrong, in the 14 that gave a value. Most of the measurements are of films or were read off figures, and three doubtful ones were left out. Other studies of three of our worst misses, which we looked for only afterwards, differ from those used by up to tenfold and lie nearer to ours, so these figures may overstate our errors up to twofold.", "series": ["The Nb–Pd system: Hall coefficients"], "doubts": ["Some of these results are doubtful; see the notes after them."], "with_the_phonons'_scattering": "Its phonons weren't calculated, so its stability is unchecked too.", "Hall_coefficient_at_295_K_for_assumed_scattering_1e-10_m3_C": {"r²SCAN": {"equal_mean_free_paths": {"field along a": 2.6, "field along b": -2.33, "field along c": 4.22, "mean": 1.5}, "equal_relaxation_times": {"field along a": 9.2, "field along b": 2.48, "field along c": 6.46, "mean": 6.05}}, "PBEsol": {"equal_mean_free_paths": {"field along a": 1.96, "field along b": -2.3, "field along c": 3.69, "mean": 1.11}, "equal_relaxation_times": {"field along a": 7.37, "field along b": 2.76, "field along c": 5.66, "mean": 5.26}}, "LAK": {"equal_mean_free_paths": {"field along a": 3.11, "field along b": -2.63, "field along c": 4.52, "mean": 1.67}, "equal_relaxation_times": {"field along a": 11.3, "field along b": 2.23, "field along c": 6.98, "mean": 6.83}}, "HSE06": {"equal_mean_free_paths": {"field along a": 2.71, "field along b": -2.31, "field along c": 4.73, "mean": 1.71}, "equal_relaxation_times": {"field along a": 8.04, "field along b": 2.41, "field along c": 6.11, "mean": 5.52}}, "r²SCAN with spin–orbit coupling": {"equal_mean_free_paths": {"field along a": 2.95, "field along b": -2.33, "field along c": 4.45, "mean": 1.69}, "equal_relaxation_times": {"field along a": 9.7, "field along b": 2.63, "field along c": 6.64, "mean": 6.33}}}, "its_mean_for_equal_paths": {"sign": "All 5 methods with a value have it positive, though they share that assumption.", "range_across_methods_1e-10_m3_C": 0.6, "as_percent_of_their_mean_size": 39.0}, "from_that_mean": {"r²SCAN": {"sign": "as of holes", "Hall_density_1e22_per_cm3": 4.17, "Hall_density_per_atom": 0.637, "Hall_mobility_for_each_nm_of_path_cm2_V_s": 0.749}, "PBEsol": {"sign": "as of holes", "Hall_density_1e22_per_cm3": 5.6, "Hall_density_per_atom": 0.856, "Hall_mobility_for_each_nm_of_path_cm2_V_s": 0.552}, "LAK": {"sign": "as of holes", "Hall_density_1e22_per_cm3": 3.74, "Hall_density_per_atom": 0.572, "Hall_mobility_for_each_nm_of_path_cm2_V_s": 0.847}, "HSE06": {"sign": "as of holes", "Hall_density_1e22_per_cm3": 3.65, "Hall_density_per_atom": 0.558, "Hall_mobility_for_each_nm_of_path_cm2_V_s": 0.818}, "r²SCAN with spin–orbit coupling": {"sign": "as of holes", "Hall_density_1e22_per_cm3": 3.69, "Hall_density_per_atom": 0.564, "Hall_mobility_for_each_nm_of_path_cm2_V_s": 0.835}}, "by_band_in_r²SCAN_for_equal_paths": {"about": "The bands near the Fermi level, upwards in energy, but for those with next to no part. Two that a screw axis sticks together on a face of the zone count as one.", "bands": [{"percent_of_the_conductivity": 3.2, "part_of_the_mean_Hall_coefficient_1e-10_m3_C": 2.88}, {"percent_of_the_conductivity": 34.2, "part_of_the_mean_Hall_coefficient_1e-10_m3_C": 1.06}, {"percent_of_the_conductivity": 34.1, "part_of_the_mean_Hall_coefficient_1e-10_m3_C": 0.145}, {"percent_of_the_conductivity": 17.6, "part_of_the_mean_Hall_coefficient_1e-10_m3_C": -1.53}, {"percent_of_the_conductivity": 10.9, "part_of_the_mean_Hall_coefficient_1e-10_m3_C": -1.06}]}, "magnetoresistance": {"about": "The rise of the resistivity in a field, in % and to no finer than 0.001, for equal paths. It depends only on the field times the path. A mean is over fields and currents along x, y and z. These values have no lab check.", "transverse_mean": {"r²SCAN": {"100 T nm": 1.6, "1000 T nm": 53.0}, "PBEsol": {"100 T nm": 1.7, "1000 T nm": 53.0}, "LAK": {"100 T nm": 1.6, "1000 T nm": 55.0}, "HSE06": {"100 T nm": 1.5, "1000 T nm": 52.0}, "r²SCAN with spin–orbit coupling": {"100 T nm": 2.4, "1000 T nm": 88.0}}, "longitudinal_mean": {"r²SCAN": {"100 T nm": 0.5, "1000 T nm": 8.9}, "PBEsol": {"100 T nm": 0.54, "1000 T nm": 9.6}, "LAK": {"100 T nm": 0.48, "1000 T nm": 8.5}, "HSE06": {"100 T nm": 0.43, "1000 T nm": 8.4}, "r²SCAN with spin–orbit coupling": {"100 T nm": 0.44, "1000 T nm": 7.5}}, "in_r²SCAN_at_100_T_nm": {"field along x": {"current along x": 0.053, "current along y": 1.9, "current along z": 0.63}, "field along y": {"current along x": 0.58, "current along y": 0.98, "current along z": 1.8}, "field along z": {"current along x": 0.14, "current along y": 4.7, "current along z": 0.45}}}, "Fermi_surface": {"r²SCAN": {"rho_lambda_1e-16_ohm_m2": {"along a": 9.73, "along b": 58.1, "along c": 33.3, "mean": 20.0}, "mean_speed_1e5_m_s": 4.04, "ballistic_conductance_1e15_S_m2": {"(001)": 0.263, "(100)": 0.598, "(010)": 0.203, "(110)": 0.558, "(101)": 0.44, "(011)": 0.262, "(111)": 0.427}}, "PBEsol": {"rho_lambda_1e-16_ohm_m2": {"along a": 9.79, "along b": 59.1, "along c": 33.7, "mean": 20.2}, "mean_speed_1e5_m_s": 3.74, "ballistic_conductance_1e15_S_m2": {"(001)": 0.26, "(100)": 0.595, "(010)": 0.203, "(110)": 0.554, "(101)": 0.437, "(011)": 0.259, "(111)": 0.424}}, "LAK": {"rho_lambda_1e-16_ohm_m2": {"along a": 9.43, "along b": 57.3, "along c": 34.6, "mean": 19.7}, "mean_speed_1e5_m_s": 4.15, "ballistic_conductance_1e15_S_m2": {"(001)": 0.26, "(100)": 0.613, "(010)": 0.205, "(110)": 0.572, "(101)": 0.447, "(011)": 0.259, "(111)": 0.434}}, "HSE06": {"rho_lambda_1e-16_ohm_m2": {"along a": 10.3, "along b": 60.5, "along c": 33.9, "mean": 20.9}, "mean_speed_1e5_m_s": 4.9, "ballistic_conductance_1e15_S_m2": {"(001)": 0.253, "(100)": 0.568, "(010)": 0.194, "(110)": 0.529, "(101)": 0.423, "(011)": 0.253, "(111)": 0.41}}, "r²SCAN with spin–orbit coupling": {"rho_lambda_1e-16_ohm_m2": {"along a": 9.82, "along b": 61.2, "along c": 33.3, "mean": 20.3}, "mean_speed_1e5_m_s": 3.98, "ballistic_conductance_1e15_S_m2": {"(001)": 0.26, "(100)": 0.59, "(010)": 0.193, "(110)": 0.55, "(101)": 0.437, "(011)": 0.259, "(111)": 0.424}}}, "at_0_K": {"Hall_coefficient_1e-10_m3_C": {"r²SCAN": {"equal_mean_free_paths": {"field along a": 3.07, "field along b": -2.39, "field along c": 3.91, "mean": 1.53}, "equal_relaxation_times": {"field along a": 9.49, "field along b": 2.01, "field along c": 6.45, "mean": 5.98}}}, "largest_change_of_a_component_with_finer_meshes_and_sheets_in_r²SCAN": {"equal_mean_free_paths": {"1e-10_m3_C": 0.009, "percent_of_the_largest_component": 0.2}, "equal_relaxation_times": {"1e-10_m3_C": 0.029, "percent_of_the_largest_component": 0.3}}}, "copper_calculated_likewise": {"Hall_coefficient_at_295_K_1e-10_m3_C": {"with_the_phonons'_scattering": {"r²SCAN": -0.399, "PBEsol": -0.389, "RPBE": -0.477}, "equal_mean_free_paths": {"r²SCAN": -0.357, "PBEsol": -0.358, "LAK": -0.35, "HSE06": -0.375}, "equal_relaxation_times": {"r²SCAN": -0.452, "PBEsol": -0.453, "LAK": -0.444, "HSE06": -0.472}}, "transverse_magnetoresistance_at_100_T_nm_percent": {"r²SCAN": 0.027, "PBEsol": 0.027, "LAK": 0.027, "HSE06": 0.028}}, "structure_in_r²SCAN": {"conventional_cell": {"lengths_A": [5.5123, 13.6668, 4.869], "angles_deg": [90.0, 90.0, 90.0]}, "primitive_vectors_A": [[5.5123, 0.0, 0.0], [0.0, 13.6668, 0.0], [0.0, 0.0, 4.869]], "fractional_sites": [["Nb", 0.0, 0.0, 0.0133], ["Nb", 0.5, 0.5, 0.9867], ["Nb", 0.0, 0.3355, 0.6642], ["Nb", 0.0, 0.6645, 0.6642], ["Nb", 0.5, 0.8355, 0.3358], ["Nb", 0.5, 0.1645, 0.3358], ["Pd", 0.0, 0.5, 0.9766], ["Pd", 0.5, 0.0, 0.0234], ["Pd", 0.0, 0.8341, 0.3407], ["Pd", 0.0, 0.1659, 0.3407], ["Pd", 0.5, 0.3341, 0.6593], ["Pd", 0.5, 0.6659, 0.6593], ["Pd", 0.7518, 0.0, 0.5123], ["Pd", 0.2482, 0.0, 0.5123], ["Pd", 0.7482, 0.5, 0.4877], ["Pd", 0.2518, 0.5, 0.4877], ["Pd", 0.7513, 0.8327, 0.8381], ["Pd", 0.2487, 0.1673, 0.8381], ["Pd", 0.7487, 0.3327, 0.1619], ["Pd", 0.2513, 0.6673, 0.1619], ["Pd", 0.7487, 0.6673, 0.1619], ["Pd", 0.2513, 0.3327, 0.1619], ["Pd", 0.7513, 0.1673, 0.8381], ["Pd", 0.2487, 0.8327, 0.8381]]}, "notes_on_the_results": {"doubts": ["In HSE06 the program warned of a possible lower state, with a gap or unpaired spins, though true metals can get that warning too. None was searched for.", "For a field along at least one axis, the Hall coefficient's sign depends on the scattering.", "In r²SCAN its bands' parts of the mean Hall coefficient for equal paths nearly cancel, so unequal scattering could change even its sign.", "In r²SCAN its ρλ differs 6-fold between directions, so a polycrystal's Hall coefficient can lie far from this mean."]}, "run_times": ["r²SCAN relaxation of the crystal, with a search for lower electronic states, in our DFT code (24 atoms): 524 s on 32 vCPUs (Intel Xeon).", "r²SCAN Fermi sheets at 295 K, with their orbits in a magnetic field, in our DFT code (24 atoms): 227 s on 16 vCPUs (AMD EPYC).", "r²SCAN Fermi sheets at 0 K, with their orbits in a magnetic field, in our DFT code, 2 runs (24 atoms): 173 to 436 s each on 16 vCPUs (Intel Xeon).", "PBEsol Fermi sheets at 295 K, with their orbits in a magnetic field, in our DFT code (24 atoms): 332 s on 16 vCPUs (Intel Xeon).", "LAK Fermi sheets at 295 K, with their orbits in a magnetic field, in our DFT code (24 atoms): 406 s on 16 vCPUs (Intel Xeon).", "HSE06 Fermi sheets at 295 K, with their orbits in a magnetic field, in our DFT code (24 atoms): 957 s on 16 vCPUs (AMD EPYC 9755).", "r²SCAN with spin–orbit coupling Fermi sheets at 295 K, with their orbits in a magnetic field, in our DFT code, in which at least one calculation stopped for want of memory: 1,184 s on 16 vCPUs (Intel Xeon).", "r²SCAN with spin–orbit coupling Fermi sheets at 295 K, with their orbits in a magnetic field, in our DFT code (24 atoms): 276 s on 16 vCPUs (Intel Xeon).", "r²SCAN with spin–orbit coupling Fermi sheets at 295 K, for the sum over their triangles, in our DFT code (24 atoms): 440 s on 16 vCPUs (AMD EPYC)."]}